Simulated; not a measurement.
{"formula": "Cu2AlBSe4", "space_group": "I-4", "property": "surface energy and band edges", "of": {"face": "(1 0 2)", "terminations": ["Se, with Cu2AlBSe2 at 0.19 Å beneath it as cut", "Se, with Cu2AlBSe2 at 0.17 Å beneath it as cut"]}, "method": {"name": "r²SCAN on a slab, with HSE06 for the band edges that are marked so", "program": "dft", "known_error": "In our tests on ten faces, ionisation energies were on average 0.4 eV off in HSE06 and 0.8 in r²SCAN, and up to 1.1 and 1.7 too low (MgO), and seven faces' affinities 0.3 and 0.4 eV off on average, and up to 0.9 and 1.2; the surface energy is untested."}, "notes": ["The band edges are the crystal's own, and leave out the face's states in the gap, which either side may hold.", "The cut breaks 4.9 Cu–Se (2.38 to 2.44 Å), 2.4 Al–Se (2.40 Å) and 2.4 B–Se (2.09 Å) bonds per nm², for the two new faces together.", "The slab's two sides differ, so its energy and stress are their means, and any pair of numbers is in the order of the terminations.", "The slab is bare and stoichiometric. A learned potential (PET-OMat) chose its cut and starting positions, from which r²SCAN relaxed it, with its middle held. A reconstruction may have been missed.", "The remaining notes are on the crystal's structure and ground state.", "r²SCAN puts Cu's and Ag's filled d levels too high, so such a compound's gap is typically 0.6 to 1.1 eV too narrow, and can close."], "caution": "Some of these results are doubtful; see the notes after them.", "structure": {"cell": {"a": 5.424, "c": 10.442}, "sites": [["Cu", "2a", 0, 0, 0], ["Cu", "2c", 0, 0.5, 0.25], ["Al", "2b", 0, 0, 0.5], ["B", "2d", 0, 0.5, 0.75], ["Se", "8g", 0.222, 0.2754, 0.8645]], "relaxed_in": "r²SCAN", "starting_structure": "a calculated one from the Open Quantum Materials Database", "slab": {"atoms": 72, "thickness_A": 16.9, "surface_cell": {"a": 5.42, "b": 15.06, "gamma": 90.0}}}, "values": {"mean_surface_energy_J_per_m2": 0.44, "ionisation_energy_eV": [5.31, 5.25], "electron_affinity_eV": [3.48, 3.42], "ionisation_energy_hse06_eV": [5.9, 5.82], "electron_affinity_hse06_eV": [3.26, 3.18], "filled_surface_states_above_valence_top_eV": 0.2, "empty_surface_states_below_conduction_bottom_eV": 0.84, "mean_tensile_surface_stress_averaged_over_directions_N_per_m": 0.4, "outer_atoms_move_out_from_slab_middle_A": [{"Se": 0.17}, {"Se": 0.43}]}, "ground_state": {"method": "r²SCAN", "program": "dft", "energy_above_hull_meV_per_atom": 35, "magnetic_order": "none"}, "notes_on_the_results": {"notes": ["Relaxing moves Al atoms by up to 1.2 Å, so the values are of a face that has rearranged, and may no longer end as it was cut."]}, "run_times": {"this_property": ["The learned potential PET-OMat, first guess at the structure, which DFT may not use (8 atoms): 8 s on 4 vCPUs (AMD EPYC).", "The learned potential PET-OMat, screening and relaxations of candidate slabs, 3 runs (at most 128 atoms): from 57 s (1 face) to 5.4 min (14 faces) on 16 vCPUs (AMD EPYC), summing to 8.0 min.", "r²SCAN single point, 12 runs: from 15 s (24 atoms, 16 k-points, cell with vacuum) to 3.1 min (72 atoms, 40 k-points, cell with vacuum) on 16 vCPUs (AMD EPYC), summing to 9.9 min.", "r²SCAN single point, 6 runs: from 13 s (24 atoms, 4 k-points, cell with vacuum) to 31 s (8 atoms, 216 k-points) on 4 vCPUs (AMD EPYC), summing to 1.9 min.", "r²SCAN relaxation in a fixed cell, 6 runs (cell with vacuum): from 18 s (24 atoms, 9 k-points, 6 steps) to 1.8 min (72 atoms, 10 k-points, 6 steps) on 16 vCPUs (AMD EPYC), summing to 4.2 min.", "r²SCAN single point with band energies, 3 runs (cell with vacuum): from 63 s (40 atoms, 16 k-points, bands at 29 k-points) to 3.4 min (72 atoms, 12 k-points, bands at 22 k-points) on 16 vCPUs (AMD EPYC), summing to 5.6 min.", "r²SCAN single point with band energies, 2 runs (8 atoms, bands at 1 k-point): 8 s (75 k-points) and 9 s (4×4×4 k-mesh) on 4 vCPUs (AMD EPYC).", "HSE06 single point with band energies (8 atoms, 75 k-points, bands at 3 k-points): 20 s on 16 vCPUs (AMD EPYC).", "HSE06 single point, 3 runs (cell with vacuum): from 30 s (24 atoms, 4 k-points) to 3.5 min (48 atoms, 6 k-points) on 16 vCPUs (AMD EPYC), summing to 4.7 min.", "Together these used 8.9 vCPU-hours.", "These runs were for 3 cuts of its faces together."]}}